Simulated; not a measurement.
{"material": "amorphous SiO₂/largely crystalline HfO₂ with an oxide layer of 50% Ag and 50% Sn", "family": "dipole layers between amorphous silica and largely crystalline hafnia", "design": {"dopant": "Ag", "codopant": "Sn", "share": 50}, "added_cations_1e14_per_cm2": {"Ag": 3.63, "Sn": 3.63}, "method": "Learned potentials made this structure. NEP89 quenched the two films, and PET-MAD relaxed them, and then, with every mass set to 25 u, melted the middle of the stack at 5000 K, held it at 3200 K for 4.5 ps, cooled it to 1400 K in 9 ps and then to 100 K, and relaxed it. r²SCAN at 500 eV (PAW, Γ point, dipole correction) then relaxed it for up to 12 steps, towards 0.12 eV/Å. Atoms tagged 0 stayed where the potentials put them, and those tagged 2 moved as one body. The undoped stacks' and crystalline oxides' values were calculated beforehand in the DFT code, with the same PAW files. A threshold shift is the vacuum step of a blank, which is the same stack with a layer of HfO₂, less this stack's.", "check_against_measurements": "This method missed its check: for six elements, differences between mean shifts were 0.32 V off, where 0.25 was allowed and predicting no change gives 0.44. That supports a large change's direction, and not its size. The other quantities are unchecked. No measured shift was compared for Ag. No measured shift was compared for Sn.", "limits": "There is no silicon channel, gate metal or fixed charge, and the layer was put at the interface by hand. The potentials have no explicit long-range electrostatics. PET-MAD's energies favour large dipoles more than r²SCAN's do, so it probably exaggerates differences between layers. The slab's free faces can set its gap. The melt's height is fixed by an assumed volume for each oxide, which the added thickness mostly repeats.", "note": "This is one small glass. Its step scatters from glass to glass by 0.6 to 1.2 V, depending on the layer, so only the mean of many is a prediction. A state's shares are as the DFT code divides it among the atoms, and another division would give other shares.", "zero_of_the_shifts": "The blank only adds HfO₂ to HfO₂, which should shift nothing, yet its vacuum step lies 0.26 ± 0.05 V from that of the stack with no layer, for an unknown cause. So the zero of these shifts is unsure by about that much, and those from the blank were mostly more negative than the measured ones.", "threshold_shift_of_all_cells_V": {"mean": -0.548, "standard_error": 0.089, "cells": 108, "mean_from_the_stack_with_no_layer": -0.274}, "r2SCAN": {"vacuum_step_hafnia_less_silica_eV": -0.912, "slab_gap_eV": 2.355, "highest_filled_state_shares": {"Si": 0.0, "O": 0.41, "Hf": 0.01, "Ag": 0.56, "Sn": 0.01}, "lowest_empty_state_shares": {"Si": 0.04, "O": 0.56, "Hf": 0.03, "Ag": 0.18, "Sn": 0.18}, "threshold_shift_V": -0.782, "largest_force_left_eV_per_angstrom": 0.092, "dopants": {"Ag": {"effective_coordination_number": 3.29, "oxygen_bond_angstrom": 2.31, "share_of_its_oxygens_on_Si": 0.5, "share_of_its_oxygens_on_Hf": 0.42}, "Sn": {"effective_coordination_number": 4.37, "oxygen_bond_angstrom": 1.971, "share_of_its_oxygens_on_Si": 0.47, "share_of_its_oxygens_on_Hf": 0.35}}, "Si_O_Si_bridges": 41, "oxygens_on_one_Si": 15, "O_O_bonds": 0}, "structure_from_the_learned_potentials": {"cell_angstrom": [10.5, 10.5, 29.0], "elements": "Si O O O O O Si O O O O O Si Si O Si O O O Si O O O Si O Si Si Si O O Si Si O Si Si Si O O O Si Si O Si O O Si O O O O O Si O Si O O O O Si O Si O Si O O O O O O O O O O O O O O O Hf Hf O O O O O Hf Hf Hf Hf O O O O O O O Hf O Hf Hf O Hf O Hf Hf O O O O O Hf O O O O O O Hf O O O Hf O O Hf Hf O Hf O O Hf O Hf Hf O Hf O O O O O O Hf Hf Ag O O Sn O Ag O Ag O O Sn Sn O O O Sn Ag O", "tags": "110111110011111110000100100001110110001000001000001010101010001011100111111222121221212111212211212222212221112112122112121111122212212211122211111111111111111111", "positions_angstrom": [[10.011, 2.051, 11.988], [2.928, 3.434, 14.477], [5.498, 1.942, 7.942], [7.782, 9.411, 11.737], [10.297, 0.538, 12.539], [3.011, 6.355, 10.709], [1.947, 6.331, 9.521], [1.694, 3.672, 18.042], [8.62, 5.064, 6.842], [3.021, 6.167, 8.148], [4.366, 1.896, 12.784], [8.692, 4.558, 11.149], [7.481, 8.002, 11.011], [7.53, 3.654, 11.891], [1.887, 5.44, 12.797], [9.17, 3.47, 16.541], [6.611, 7.042, 11.997], [2.45, 4.68, 5.939], [6.457, 4.384, 8.171], [3.416, 8.642, 6.403], [3.221, 0.674, 7.582], [8.526, 5.974, 9.101], [1.993, 8.897, 7.199], [6.089, 3.212, 7.119], [6.116, 7.447, 17.516], [8.752, 9.887, 7.464], [2.376, 6.126, 6.633], [6.188, 8.374, 7.954], [5.011, 3.895, 6.116], [4.017, 1.684, 10.114], [3.262, 5.359, 11.985], [4.62, 2.651, 11.369], [9.232, 0.253, 6.164], [9.431, 5.786, 10.386], [7.793, 5.248, 18.611], [0.744, 7.982, 7.725], [3.233, 3.182, 7.934], [9.786, 8.64, 7.636], [1.173, 7.742, 9.267], [7.53, 5.58, 7.958], [8.826, 3.444, 6.743], [0.48, 1.343, 7.782], [0.002, 1.269, 6.222], [3.533, 9.895, 5.372], [0.535, 5.499, 10.021], [3.462, 3.5, 6.335], [7.404, 2.807, 6.272], [4.726, 8.61, 7.336], [8.807, 0.345, 8.783], [3.287, 2.171, 5.428], [4.504, 5.84, 12.881], [3.953, 1.818, 8.483], [0.543, 3.083, 12.62], [2.821, 0.724, 5.975], [3.653, 3.938, 11.308], [9.991, 2.781, 5.815], [6.19, 3.048, 11.121], [9.069, 2.975, 8.285], [6.091, 6.026, 13.162], [6.768, 6.92, 7.536], [9.789, 1.638, 8.842], [0.836, 6.633, 6.795], [3.858, 2.124, 14.385], [7.237, 9.408, 7.29], [4.453, 8.638, 15.257], [10.29, 1.917, 10.351], [8.424, 2.363, 12.297], [3.229, 7.18, 5.722], [1.272, 0.677, 5.461], [9.028, 7.253, 11.053], [6.906, 4.614, 13.033], [6.605, 8.322, 9.617], [0.82, 5.466, 19.633], [8.793, 4.851, 19.893], [9.073, 1.808, 20.05], [10.056, 5.349, 23.578], [1.999, 5.355, 23.618], [7.567, 3.607, 21.81], [0.116, 7.654, 15.842], [0.851, 0.099, 23.198], [3.737, 0.102, 18.007], [10.093, 3.598, 21.621], [2.0, 8.848, 23.618], [6.229, 6.527, 14.686], [4.8, 5.361, 23.559], [5.164, 0.145, 19.487], [3.431, 8.853, 22.083], [10.435, 3.516, 19.484], [2.326, 9.041, 18.244], [5.147, 2.066, 15.36], [4.802, 1.86, 23.561], [3.639, 8.894, 19.967], [10.093, 7.101, 21.622], [4.842, 7.105, 21.601], [8.863, 4.934, 17.243], [6.182, 1.868, 19.4], [8.684, 5.356, 22.106], [0.997, 7.161, 17.787], [8.683, 1.856, 22.105], [0.851, 7.101, 23.2], [7.569, 7.108, 21.81], [6.092, 0.109, 23.193], [4.801, 8.858, 23.557], [10.253, 7.186, 19.475], [0.852, 3.6, 23.2], [2.313, 0.101, 21.8], [4.841, 3.604, 21.605], [9.218, 8.738, 16.881], [3.605, 7.418, 17.959], [8.06, 0.2, 14.766], [6.093, 3.608, 23.192], [6.329, 5.634, 19.564], [6.781, 3.941, 18.095], [7.241, 5.358, 23.622], [3.722, 1.826, 20.025], [2.315, 3.604, 21.803], [10.056, 8.857, 23.577], [5.032, 7.246, 19.451], [3.713, 5.348, 19.718], [2.003, 1.85, 23.617], [6.584, 0.084, 17.657], [6.093, 7.108, 23.19], [6.218, 8.876, 19.703], [0.719, 5.918, 15.206], [2.4, 5.548, 18.107], [2.567, 1.859, 18.388], [8.385, 6.88, 18.63], [3.432, 1.853, 22.086], [7.244, 1.86, 23.628], [7.565, 0.11, 21.811], [5.26, 3.682, 19.493], [7.241, 8.86, 23.623], [3.431, 5.356, 22.085], [6.214, 2.107, 17.066], [2.312, 7.104, 21.798], [8.683, 8.859, 22.104], [8.913, 9.14, 19.74], [1.171, 0.292, 17.966], [1.136, 1.905, 19.9], [4.84, 0.106, 21.604], [10.061, 1.85, 23.574], [10.091, 0.097, 21.618], [7.605, 8.788, 18.104], [10.318, 0.298, 19.582], [2.107, 0.487, 11.588], [3.599, 5.408, 16.452], [2.884, 0.878, 14.783], [4.835, 6.863, 16.086], [1.742, 8.844, 16.028], [0.813, 7.489, 12.389], [2.446, 9.07, 12.664], [6.272, 9.714, 15.049], [10.176, 3.397, 15.288], [0.93, 8.879, 19.699], [2.837, 9.463, 14.49], [1.118, 4.21, 14.21], [4.346, 2.961, 17.835], [7.836, 2.652, 16.113], [9.805, 2.589, 17.77], [8.916, 9.838, 13.292], [9.403, 0.557, 16.604], [9.977, 8.371, 14.077]]}, "structure_after_r2SCAN": {"cell_angstrom": [10.5, 10.5, 29.0], "elements": "Si O O O O O Si O O O O O Si Si O Si O O O Si O O O Si O Si Si Si O O Si Si O Si Si Si O O O Si Si O Si O O Si O O O O O Si O Si O O O O Si O Si O Si O O O O O O O O O O O O O O O Hf Hf O O O O O Hf Hf Hf Hf O O O O O O O Hf O Hf Hf O Hf O Hf Hf O O O O O Hf O O O O O O Hf O O O Hf O O Hf Hf O Hf O O Hf O Hf Hf O Hf O O O O O O Hf Hf Ag O O Sn O Ag O Ag O O Sn Sn O O O Sn Ag O", "tags": "110111110011111110000100100001110110001000001000001010101010001011100111111222121221212111212211212222212221112112122112121111122212212211122211111111111111111111", "positions_angstrom": [[10.077, 2.028, 11.958], [2.957, 3.33, 14.415], [5.498, 1.942, 7.942], [7.769, 9.42, 11.66], [10.36, 0.513, 12.495], [3.054, 6.364, 10.678], [1.968, 6.342, 9.514], [1.621, 3.655, 17.75], [8.62, 5.064, 6.842], [3.021, 6.167, 8.148], [4.438, 1.863, 12.682], [8.758, 4.554, 11.142], [7.504, 7.995, 10.962], [7.592, 3.62, 11.836], [1.967, 5.384, 12.744], [9.138, 3.394, 16.316], [6.667, 6.996, 11.927], [2.45, 4.68, 5.939], [6.457, 4.384, 8.171], [3.416, 8.642, 6.403], [3.221, 0.674, 7.582], [8.519, 5.957, 9.104], [1.993, 8.897, 7.199], [6.089, 3.212, 7.119], [6.062, 7.443, 17.296], [8.752, 9.887, 7.464], [2.376, 6.126, 6.633], [6.188, 8.374, 7.954], [5.011, 3.895, 6.116], [4.031, 1.671, 10.097], [3.338, 5.354, 11.931], [4.704, 2.645, 11.302], [9.232, 0.253, 6.164], [9.461, 5.792, 10.367], [7.754, 5.222, 18.392], [0.744, 7.982, 7.725], [3.233, 3.182, 7.934], [9.786, 8.64, 7.636], [1.188, 7.75, 9.263], [7.53, 5.58, 7.958], [8.826, 3.444, 6.743], [0.48, 1.343, 7.782], [0.002, 1.269, 6.222], [3.533, 9.895, 5.372], [0.561, 5.497, 9.983], [3.462, 3.5, 6.335], [7.404, 2.807, 6.272], [4.726, 8.61, 7.336], [8.807, 0.345, 8.783], [3.287, 2.171, 5.428], [4.551, 5.863, 12.848], [3.953, 1.818, 8.483], [0.64, 3.057, 12.52], [2.821, 0.724, 5.975], [3.783, 3.96, 11.238], [9.991, 2.781, 5.815], [6.279, 2.999, 11.03], [9.069, 2.975, 8.285], [6.148, 5.995, 13.098], [6.768, 6.92, 7.536], [9.789, 1.638, 8.842], [0.836, 6.633, 6.795], [3.853, 2.013, 14.242], [7.237, 9.408, 7.29], [4.422, 8.552, 14.922], [10.329, 1.903, 10.324], [8.49, 2.342, 12.264], [3.229, 7.18, 5.722], [1.272, 0.677, 5.461], [9.061, 7.276, 10.994], [6.917, 4.563, 12.96], [6.587, 8.32, 9.6], [0.763, 5.45, 19.366], [8.734, 4.828, 19.679], [9.02, 1.789, 19.791], [10.01, 5.331, 23.316], [1.953, 5.336, 23.355], [7.521, 3.588, 21.547], [0.086, 7.604, 15.648], [0.805, 0.081, 22.936], [3.725, 0.094, 17.752], [10.047, 3.58, 21.358], [1.954, 8.83, 23.355], [6.31, 6.48, 14.619], [4.755, 5.342, 23.297], [5.128, 0.124, 19.241], [3.385, 8.835, 21.82], [10.36, 3.506, 19.208], [2.298, 9.038, 18.0], [5.119, 1.868, 15.223], [4.756, 1.842, 23.298], [3.597, 8.882, 19.701], [10.047, 7.082, 21.359], [4.796, 7.087, 21.338], [8.907, 4.832, 17.1], [6.129, 1.861, 19.124], [8.638, 5.338, 21.843], [0.972, 7.16, 17.563], [8.638, 1.838, 21.843], [0.805, 7.083, 22.937], [7.523, 7.09, 21.547], [6.046, 0.09, 22.93], [4.755, 8.84, 23.294], [10.209, 7.195, 19.227], [0.807, 3.582, 22.938], [2.267, 0.082, 21.537], [4.795, 3.586, 21.342], [9.205, 8.678, 16.694], [3.568, 7.4, 17.692], [8.045, 0.166, 14.635], [6.048, 3.589, 22.93], [6.282, 5.629, 19.332], [6.744, 3.94, 17.861], [7.195, 5.34, 23.36], [3.679, 1.813, 19.763], [2.27, 3.586, 21.54], [10.01, 8.838, 23.315], [4.984, 7.23, 19.205], [3.659, 5.334, 19.45], [1.957, 1.832, 23.355], [6.581, 0.051, 17.438], [6.048, 7.09, 22.927], [6.177, 8.849, 19.472], [0.696, 5.843, 15.093], [2.329, 5.525, 17.845], [2.535, 1.861, 18.127], [8.343, 6.838, 18.377], [3.386, 1.835, 21.823], [7.198, 1.842, 23.365], [7.519, 0.092, 21.548], [5.204, 3.695, 19.247], [7.195, 8.841, 23.361], [3.386, 5.337, 21.823], [6.208, 2.082, 16.882], [2.267, 7.085, 21.536], [8.637, 8.841, 21.841], [8.877, 9.094, 19.512], [1.166, 0.278, 17.711], [1.083, 1.908, 19.622], [4.794, 0.088, 21.342], [10.015, 1.832, 23.311], [10.046, 0.078, 21.356], [7.558, 8.759, 17.881], [10.281, 0.298, 19.321], [2.163, 0.468, 11.396], [3.507, 5.421, 16.162], [2.833, 0.776, 14.497], [4.792, 6.843, 15.871], [1.708, 8.797, 15.778], [0.818, 7.328, 12.324], [2.386, 9.004, 12.39], [6.172, 9.773, 14.84], [10.153, 3.335, 15.073], [0.892, 8.879, 19.443], [2.779, 9.365, 14.216], [1.179, 4.151, 14.133], [4.304, 2.986, 17.586], [7.77, 2.667, 15.857], [9.761, 2.458, 17.512], [8.94, 9.835, 13.178], [9.425, 0.477, 16.411], [9.952, 8.305, 13.877]]}, "run_times": ["melt and quench of 2 cells with the learned potential PET-MAD, 64 runs (162 atoms): 2,588 to 4,811 s each on 4 vCPUs (AMD EPYC, Intel Xeon).", "r²SCAN relaxation, 127 runs (162 atoms): 123 to 1,212 s each on 16 vCPUs (AMD EPYC, Intel Xeon).", "HSE06 single point, 3 runs (162 atoms): 427 to 565 s each on 16 vCPUs (AMD EPYC)."]}